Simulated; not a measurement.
{"formula": "BaLaAuSeS2", "space_group": "Cmcm", "property": "point defect", "of": {"defect": "interstitial H"}, "method": {"name": "r²SCAN+rVV10 supercell at one k-point, searched from several starting structures in PBEsol, corrected for its size, and set against HSE06's band edges", "program": "VASP 6.6.1, with our DFT code for the band edges and the permittivity, and pydefect 0.10.1 for the correction", "known_error": "Hydrogen's levels were 0.07 eV from measured ones on average in eight semiconductors; formation energies were 0.5 eV off for Schottky and Frenkel pairs, nearly all in halides, and a like calculation of neutral oxygen vacancies was 0.8 eV off."}, "notes": ["Charges from +1 to −1 were calculated, in a supercell of 60 atoms whose images lie 10.9 Å apart. There, at one mean-value k-point, away from Γ, VASP relaxed twelve defect structures with PBEsol, and then, with r²SCAN+rVV10, the best at each charge that the defect held. A relaxation stops, often at its first step in the second functional, once it is predicted to gain under 4 meV more in the first or 8 meV in the second, and that gain is counted. One that runs out of steps may have up to 50 meV left. The size correction (after Kumagai and Oba) uses a static permittivity of 12.2 to 19.1 by axis.", "H₂ is taken as no richer than at 1000 K and 1 bar, and all else is at 0 K. Steam and hydrogen's other gaseous compounds are counted only as solids at 0 K, so in a crystal that hydrogen reduces easily the true formation energy is higher.", "Only its likeliest places were calculated, so a lower one may have been missed. Only the nearest neighbours are listed, so longer bonds may be left out. HSE06 often makes so wide a gap too narrow, by a few tenths of an eV or, in the widest, by over 2 eV, so levels may lie further from one edge or both than is given, and one just inside the true gap may be missed. The edges' error also passes into the formation energies of charged states, and of those with a shallow or localised carrier.", "The remaining notes are on the crystal's structure and ground state.", "The gap in r²SCAN+rVV10 is typically 20 to 30% too narrow, by our tests."], "caution": "Some of these results are doubtful; see the notes after them.", "structure": {"cell": {"a": 4.231, "b": 13.939, "c": 10.941}, "sites": [["Ba", "4c", 0, 0.2414, 0.25], ["La", "4a", 0, 0, 0], ["Au", "4c", 0, 0.5334, 0.25], ["Se", "4c", 0, 0.9139, 0.25], ["S", "8f", 0, 0.3636, 0.5637]], "relaxed_in": "r²SCAN+rVV10", "starting_structure": "a calculated one from the Open Quantum Materials Database"}, "values": {"host_band_gap_eV": 2.43, "stable_charges": [1, -1], "transition_levels": [{"charges": "+1/-1", "above_valence_band_eV": 1.47, "below_conduction_band_eV": 0.96}], "formation_energy_with_fermi_level_at_valence_band_top_eV": {"+1": 0.23, "-1": 3.17}, "formation_energy_with_fermi_level_in_mid_gap_eV": 1.45, "growth_for_these_energies": {"favours_the_defect": "most", "chemical_potentials_from_elements_at_0_K_eV": {"H": -0.71}, "in_equilibrium_with": ["H₂ gas at 1000 K and 1 bar"]}}, "ground_state": {"method": "r²SCAN+rVV10", "program": "our DFT code", "energy_above_hull_meV_per_atom": 44, "magnetic_order": "none"}, "notes_on_the_results": {"notes": ["Aligned by the mean electrostatic potential, HSE06's valence-band top lies 0.32 eV below r²SCAN+rVV10's, and its conduction-band bottom 0.15 eV above r²SCAN+rVV10's, whose gap is 1.95 eV with the supercell's settings. These values leave out spin–orbit coupling, which narrows the ground state's gap by 0.02 eV. Unless it is said below, a deep level stays put while those edges move, so its depth changes by that edge's shift.", "The level (+1/−1) takes more than one electron at once (negative U), and there the charge 0 lies 0.27 eV higher with its electron self-trapped (and its self-interaction taken out).", "At a charge of +1, it has 1 S at 1.35 Å. At a charge of −1, it has 1 Au at 1.67 Å and 2 La at 2.41 Å.", "The following capture's numbers are only for information, and aren't settled, since one of its two states is never stable. At a charge of 0 the defect can capture a hole from the valence-band top, which frees 1.74 eV. The atoms then move, by 8.5 amu^½ Å in mass-weighted distance, and give 0.87 eV to phonons, so the emission peaks at 0.87 eV. Of that relaxation, 0.17 eV is the correction for the cell's size, mostly for the ions' polarisation beyond it. The motion and its forces are only those within the cell. By the forces that set off that motion, the phonons' mean energy is 28 meV, and so the Huang–Rhys factor is 30. That makes the band 0.37 eV wide at half its height in the cold, and 0.52 eV at 300 K. The two states' parabolas cross 0.22 eV up, which is the classical barrier to capture without light. Any error in HSE06's gap passes into these energies. This capture is at the level (+1/0), 1.74 eV above the valence-band top and 0.69 eV below the conduction-band bottom. That isn't among the levels above, since the state at a charge of 0 misses being stable by 0.27 eV where it comes nearest. In that state the electron traps itself. 30% of its orbital is on one Au, with 19% in all on two Se, 16% in all on two La and 6% on one S nearby. The Au's 2 bonds to S, of 2.45 to 3.01 Å, change by between −0.13 and +0.13 Å, and its 2 bonds to Se, of 2.54 Å, lengthen by 0.16 Å. The Au moves 0.45 Å relative to those neighbours.", "Much of the conduction-band bottom lies on La, whose 4f levels r²SCAN+rVV10 misplaces, so the defect's levels are less sure than usual.", "With the Fermi level at the valence-band top, the formation energy is 1.97 eV at a charge of 0. By these runs that charge is never stable."]}, "run_times": {"this_property": ["Our DFT code, r²SCAN single point, 2 runs (12 atoms): 14 s (48 k-points) and 22 s (144 k-points) on 4 vCPUs (AMD EPYC).", "Our DFT code, r²SCAN single point with band energies (12 atoms, 48 k-points, bands at 52 k-points): 9 s on 16 vCPUs (AMD EPYC).", "Our DFT code, r²SCAN single point with band energies, 2 runs (12 atoms, 48 k-points, bands at 8 k-points): 10 to 19 s each on 4 vCPUs (AMD EPYC).", "Our DFT code, HSE06 single point with band energies (12 atoms, 48 k-points, bands at 2 k-points): 3.4 min on 16 vCPUs (AMD EPYC).", "Our DFT code, r²SCAN single point with band energies (12 atoms, 81 k-points, bands at 4 k-points): 12 s on 4 vCPUs (AMD EPYC).", "Our DFT code, r²SCAN DFPT Γ-point phonons, permittivity and Born charges with their ground state (12 atoms, 81 k-points, further k-points of its own for the field's response): 57 s on 16 vCPUs (AMD EPYC).", "pydefect, finite-size charge corrections, 17 runs: 2 to 3 s each on 4 vCPUs, summing to 36 s.", "Its runs, timed or not, include those on the perfect crystal, and any on an element, but not those behind its hull of competing phases."]}}